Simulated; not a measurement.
{"formula": "GdScO3", "space_group": "Imma", "property": "effective masses", "method": {"name": "r²SCAN without spin–orbit coupling or phonons, as the bare bands' conductivity masses, averaged over each edge's carriers at 300 K", "program": "The DFT code and BoltzTraP2 26.3.1"}, "notes": ["A carrier's mass is the harmonic mean over directions.", "The distance to the next band is the least at one k-point, among the states within 0.1 eV of the edge.", "Spin–orbit coupling on its heavy atoms can change the masses markedly.", "The moments are held in their order, which a real crystal may have lost at 300 K. Another order, even of nearly the same energy, can halve or double a heavy mass.", "Values are capped at 50 mₑ. A heavier mass is only rough, and the interpolation's noise can make it far too light.", "The remaining notes are on the crystal's structure and ground state.", "The gap in r²SCAN is typically 20 to 30% too narrow, by our tests.", "r²SCAN can choose the wrong magnetic order, or give one to a crystal that really has none."], "caution": "Some of these results are doubtful; see the notes after them.", "values": {"electron_mass_mₑ": 23, "electron_masses_by_direction_mₑ": {"along a": 16, "along b": 21, "along c": "over 50"}, "electron_density_of_states_mass_mₑ": 19, "effective_density_of_conduction_states_at_300_K_per_cm3": 2.1e+21, "conduction_bottom_at": "Γ", "distance_to_the_next_conduction_band_of_its_spin_eV": 0.0, "hole_mass_mₑ": 1.3, "hole_masses_by_direction_mₑ": {"along a": 0.7, "along c": 1.6, "along b": 2.8}, "hole_density_of_states_mass_mₑ": 1.3, "effective_density_of_valence_states_at_300_K_per_cm3": 3.9e+19, "valence_top_at": "Γ", "distance_to_the_next_valence_band_of_its_spin_eV": 0.35}, "structure": {"cell": {"a": 5.622, "b": 8.094, "c": 5.574}, "sites": [["Gd", "4e", 0, 0.25, 0.4702], ["Sc", "4a", 0, 0, 0], ["O", "4e", 0, 0.25, 0.8724], ["O", "8g", 0.25, 0.0737, 0.25]], "relaxed_in": "r²SCAN", "starting_structure": "a calculated one from the Open Quantum Materials Database"}, "ground_state": {"method": "r²SCAN", "program": "dft", "energy_above_hull_meV_per_atom": 54, "magnetic_order": "antiferromagnetic"}, "notes_on_the_results": {"notes": ["Electrons, whose edge lies at Γ: 15.5 mₑ along a, 21.3 along b and 53 along c, with a harmonic mean of 23.0. Their density-of-states mass, with all bands and valleys, is 18.9 mₑ. At the edge's own wavevector, the next band of its spin lies 0.10 eV higher. Among the states within 0.1 eV of the edge, that vertical distance falls to zero.", "The conduction bottom may be gadolinium's empty 4f level, as it chiefly was in 13 of the 29 crystals with Gd and a gap over 4 eV whose edges we analysed. The electrons' masses then depend strongly on where that level falls, and in one repeat a second code's was nearly three times as heavy.", "The remaining notes are on the crystal's structure and ground state.", "The crystal lies 54 meV per atom above another structure of this formula, a measured one (COD 1539552) in space group Pnma."], "on_the_method": {"known_error": "We have no test on magnets or on bands as narrow as its electrons', whose masses depend strongly on the functional, and whose real carriers often hop as small polarons."}}, "run_times": {"this_property": ["r²SCAN single point with band energies, 5 runs (10 atoms, 300 k-points, spin-polarised): from 16 s (bands at 77 k-points) to 38 s (bands at 320 k-points) on 16 vCPUs (AMD EPYC), summing to 1.9 min.", "BoltzTraP2, band interpolation and Boltzmann transport (10 atoms, 22 bands, 342 irreducible k-points): 19 s on 4 vCPUs (AMD EPYC).", "Together these used 31 vCPU-minutes."]}}